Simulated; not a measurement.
{"formula": "Ba2Sr2As2O", "space_group": "I4/mmm", "property": "spin–orbit splittings at the band edges", "method": {"name": "r²SCAN with spin–orbit coupling", "program": "dft", "known_error": "In our tests on 11 semiconductors with no atom heavier than tellurium, r²SCAN's split-off energies were typically 5% under the measured ones (in Carrier and Wei, arXiv:cond-mat/0403409), while its gaps are usually too narrow, and its spin splittings have had only one test against measurement (Sakano et al., arXiv:1205.3005)."}, "notes": ["The bands, and so the gap, were made self-consistent with spin–orbit coupling, with no atom moved.", "The crystal has an inversion, which with time reversal keeps every level twofold, so no band's spins are split.", "Coordinates of k are in the reciprocal axes of the conventional cell."], "caution": "The crystal's structure or ground state is in some doubt; see the notes after the results.", "values": {"r²SCAN_gap_without_the_coupling_eV": 0.91, "r²SCAN_gap_with_the_coupling_eV": 0.81, "valence_top_at": "zone-boundary point k = (0, 0, 1)", "conduction_bottom_at": "zone-boundary point k = (0, 0, 1)", "valence_spin_splitting_meV": 0, "valence_spin_splitting_coefficient_α_eV_Å": 0, "conduction_spin_splitting_meV": 0, "conduction_spin_splitting_coefficient_α_eV_Å": 0}, "structure": {"cell": {"a": 4.904, "c": 17.041}, "sites": [["Ba", "4e", 0, 0, 0.1717], ["Sr", "4c", 0, 0.5, 0], ["As", "4e", 0, 0, 0.3691], ["O", "2a", 0, 0, 0]], "relaxed_in": "r²SCAN+rVV10", "starting_structure": "a calculated one, made by putting other elements into a structure from the Materials Project or the Crystallography Open Database and relaxing it with the learned potential PET-OMat"}, "ground_state": {"method": "r²SCAN+rVV10", "program": "dft", "energy_above_hull_meV_per_atom": 0, "magnetic_order": "none"}, "notes_on_the_results": {"notes": ["Without the coupling, neither edge is a threefold level that lies clear of the other bands, so no split-off energy is given.", "The remaining notes are on the crystal's structure and ground state.", "At its size, the gap in r²SCAN+rVV10 is typically 20 to 40% too narrow, by our tests, and can be under half the real one."]}, "run_times": {"this_property": ["r²SCAN single point, 2 runs (7 atoms): 5 s (75 k-points) and 7 s (243 k-points) on 4 vCPUs (AMD EPYC).", "r²SCAN single point with band energies, 2 runs (7 atoms, 75 k-points): 4 s (bands at 10 k-points) and 7 s (bands at 50 k-points) on 4 vCPUs (AMD EPYC).", "r²SCAN+SOC single point with band energies (7 atoms, 75 k-points, with a search for the band edges over many further k-points): 9 s on 16 vCPUs (AMD EPYC).", "Together these used 3.9 vCPU-minutes."]}}